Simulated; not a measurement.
{"formula": "TiF4", "space_group": "C2/c", "property": "Bader charges", "method": {"name": "r²SCAN+rVV10, with Bader's analysis of the density", "program": "our DFT code", "known_error": "In our tests on over 100 crystals, our DFT code's and VASP's mean charges of an element differed by 0.01 e in the median, and by about 0.3 e at most, in perchlorates, where our DFT code's match a calculation with all the electrons."}, "notes": ["Sites are numbered by element in the order of the structure's list, and are given only where an element's atoms differ by 0.05 e or more.", "A Bader charge is not an oxidation state: in a salt it's usually smaller, and in an alloy it also counts how the atoms share the space.", "Our own script averages the atoms' charges, and gives any maximum of the density on a bond between two like atoms of a non-metal or metalloid to those atoms.", "The remaining notes are on the crystal's structure and ground state.", "The gap of a halide in r²SCAN+rVV10 is typically 25 to 35% too narrow, by our tests."], "caution": "The crystal's structure or ground state is in some doubt; see the notes after the results.", "values": {"mean_charges_e": {"Ti": 2.5, "F": -0.62}, "charges_of_unlike_sites_e": {"F1": -0.68, "F2": -0.57}, "mean_basin_volumes_Å3": {"Ti": 6.8, "F": 14.4}}, "structure": {"cell": {"a": 5.564, "b": 11.514, "c": 4.853, "beta": 124.2}, "sites": [["Ti", "4e", 0, 0.0907, 0.25], ["F", "8f", 0.2163, 0.0499, 0.7059], ["F", "8f", 0.252, 0.1843, 0.265]], "relaxed_in": "r²SCAN+rVV10", "starting_structure": "a calculated one from the Alexandria database"}, "ground_state": {"method": "r²SCAN+rVV10", "program": "our DFT code", "energy_above_hull_meV_per_atom": 30, "magnetic_order": "none"}, "repeats": [{"of": "Bader's analysis", "report": ["The program critic2 divided VASP's r²SCAN+rVV10 density of our DFT code's structure among the atoms by Bader's method.", "Bader charges, in e, as each element's mean: Ti +2.48 and F −0.62.", "Where an element's atoms differ, their charges by site are: F1 −0.68 and F2 −0.56."]}], "notes_on_the_results": {"notes": ["The remaining notes are on the crystal's structure and ground state.", "The crystal lies 30 meV per atom above another structure of this formula, one from our own calculations in space group P-42_1m.", "Another structure of this formula, one from the Materials Project in space group Pnma, lies 21 meV per atom below the crystal."]}, "run_times": {"this_property": ["Our DFT code, r²SCAN+rVV10 single point with Bader charges (10 atoms, 320 k-points): 9 s on 16 vCPUs (AMD EPYC)."]}}